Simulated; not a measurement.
{"formula": "Nb3TeI7", "space_group": "P3m1", "property": "point defect", "of": {"defect": "Br on I's site", "site": ["I", "3d", 0.8309, 0.1691, 0.7363]}, "method": {"name": "r²SCAN+rVV10 supercell at one k-point, searched from several starting structures in PBEsol, corrected for its size, and set against HSE06's band edges", "program": "VASP 6.6.1, with our DFT code for the band edges and the permittivity, and pydefect 0.10.1 for the correction"}, "notes": ["Charges from +2 to −2 were calculated, in a supercell of 55 atoms whose images lie 10.3 Å apart. There, at one mean-value k-point, away from Γ, VASP relaxed 16 defect structures with PBEsol, and then, with r²SCAN+rVV10, the best at each charge that the defect held. A relaxation stops, often at its first step in the second functional, once it is predicted to gain under 4 meV more in the first or 8 meV in the second, and that gain is counted. One that runs out of steps may have up to 50 meV left. The size correction (after Kumagai and Oba) uses a static permittivity of 7.4 to 11.0 by axis. Of three sites it is on the one that is lowest at a charge of 0, by 0.16 and 0.26 eV in PBEsol. Its other charges were started only there, and on another site its levels may differ.", "An electron that might trap itself beside it wasn't sought. Only the nearest neighbours are listed, so longer bonds may be left out."], "caution": "Some of these results are doubtful; see the notes after them.", "structure": {"cell": {"a": 7.67, "c": 6.949}, "sites": [["Nb", "3d", 0.132, 0.868, 0], ["Te", "1a", 0, 0, 0.2971], ["I", "1b", "1/3", "2/3", 0.7865], ["I", "3d", 0.5012, 0.4988, 0.2229], ["I", "3d", 0.8309, 0.1691, 0.7363]], "relaxed_in": "r²SCAN+rVV10", "starting_structure": "a calculated one from the Materials Project"}, "values": {"host_band_gap_eV": 1.17, "stable_charges": [0], "transition_levels": [], "formation_energy_with_fermi_level_at_valence_band_top_eV": {"0": 0.02}, "formation_energy_with_fermi_level_in_mid_gap_eV": 0.02, "growth_for_these_energies": {"chemical_potentials_from_elements_at_0_K_eV": {"Br": -1.58, "I": -0.91}, "in_equilibrium_with": ["solid Nb₃Te from the Materials Project", "solid Nb₃TeI₄Br₃ from our own calculations"]}}, "ground_state": {"method": "r²SCAN+rVV10", "program": "our DFT code", "energy_above_hull_meV_per_atom": 0, "magnetic_order": "none"}, "notes_on_the_results": {"notes": ["Aligned by the mean electrostatic potential, HSE06's valence-band top lies 0.32 eV below r²SCAN+rVV10's, and its conduction-band bottom 0.24 eV above r²SCAN+rVV10's, whose gap is 0.61 eV with the supercell's settings. These values leave out spin–orbit coupling, which narrows the ground state's gap by 0.07 eV. Unless it is said below, a deep level stays put while those edges move, so its depth changes by that edge's shift.", "The defect is neutral at every Fermi level, with no level in the gap.", "At a charge of 0, it has 2 Nb at 2.58 Å, where I had 2 Nb at 2.75 Å.", "By these energies the crystal can't form from I₂ at 1000 K and 1 bar (−1.06 eV for I), so the growth that needs the least of that gas is taken, whether or not it is the best.", "The remaining notes are on the crystal's structure and ground state.", "At its size, the gap in r²SCAN+rVV10 is typically 20 to 40% too narrow, by our tests, and can be under half the real one."], "on_the_method": {"known_error": "This sort of defect wasn't checked systematically, but donors' levels deeper than 0.1 eV were 0.4 eV from measured ones on average, and anion vacancies' 0.6 eV; formation energies were 0.5 eV off for Schottky and Frenkel pairs, nearly all in halides, and a like calculation of neutral oxygen vacancies was 0.8 eV off."}}, "run_times": {"this_property": ["Our DFT code, r²SCAN single point, 2 runs (11 atoms): 13 s (36 k-points) and 23 s (150 k-points) on 4 vCPUs (AMD EPYC).", "Our DFT code, r²SCAN single point with band energies (11 atoms, 80 k-points, bands at 51 k-points): 15 s on 16 vCPUs (AMD EPYC).", "Our DFT code, r²SCAN single point with band energies (11 atoms, 80 k-points, bands at 10 k-points): 17 s on 4 vCPUs (AMD EPYC).", "Our DFT code, HSE06 single point (11 atoms, 48 k-points): 76 s on 16 vCPUs (Intel Xeon).", "Our DFT code, r²SCAN single point with band energies (11 atoms, 80 k-points, bands at 4 k-points): 14 s on 4 vCPUs (Intel Xeon).", "Our DFT code, r²SCAN DFPT Γ-point phonons, permittivity and Born charges with their ground state (11 atoms, 150 k-points, further k-points of its own for the field's response): 2.4 min on 16 vCPUs (Intel Xeon).", "pydefect, finite-size charge corrections, 12 runs: 2 to 3 s each on 4 vCPUs (AMD EPYC), summing to 26 s.", "Its runs, timed or not, include those on the perfect crystal, and any on an element, but not those behind its hull of competing phases."]}}